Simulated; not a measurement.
{"material": "amorphous Ge₃₇S₅₀Se₁₃", "family": "selector and phase-change alloys", "design": {"base": "S", "second": "Ge", "second_percent": 37, "third": "Se", "third_percent": 13, "fourth": null, "fourth_percent": 0}, "nominal_atomic_percent": {"Ge": 37.0, "S": 50.0, "Se": 13.0}, "method": "One cell of this glass, which learned potentials quenched from the melt and DFT then relaxed. One cell's values scatter about the glass's. The melts were cooled under a load, which was chosen to bring six trial glasses near their measured densities. So fast a quench leaves more disorder than a real glass has, and the composition may really crystallise or unmix. VASP then calculated the cells in r²SCAN+rVV10 at one k-point, without spin. A cell counts as relaxed if no force is over 0.15 eV/Å. A learned potential proposes how the ions follow a strain or a field, and directions in which it slides are pinned. That can leave one cell's modulus a fifth too high. The moduli are Voigt's averages, an upper bound. Neighbours are counted within 0.4 Å of the sum of their covalent radii but not across four-membered rings, and their means are over the atoms. The mean bond length averages each kind of bond's median. The formation energy is from the elements' crystals and molecules, whose runs had their own cutoff and k-meshes, with no correction. The electrons' responses are plain r²SCAN's. The spectrum is of independent electrons on a finer mesh, with the empty bands raised by HSE06's shift. Tauc's line is fitted where α is 100,000 to 400,000 per cm. The index is at 1550 nm, from that spectrum alone. The index leaves out the defects' absorption, below the Tauc gap or under 0.25 eV in r²SCAN. A nearly gapless cell's index can be a fifth from the others'.", "check_against_measurements": {"summary": "Against measurements on chalcogenide films and glasses, this method's mean error, and its root-mean-square error in a change, were: density 3% low and 4% (32 cases, and 1 with no value); Young's modulus 14% low and 20% (32 cases); index 7% high and 11% (18 cases); dielectric constant κ 4% high and 24% (8 cases, and 2 with no value); Tauc gap 22% low and 29% (27 cases). Over amorphous materials of all sorts, they were 1% high and 2% for 50 bond lengths, and 1% high and 13% for 53 coordination numbers. Between like materials the Tauc gap did no better than predicting no change. There were too few cases to judge dielectric constant κ. No formation energy or thermal conductivity was compared.", "properties": {"density": {"bar": "met", "least_change_taken_as_resolved": "10%"}, "Young's modulus": {"bar": "missed, with an error in a change of 20%, against a bar of 13% and 44% for predicting no change", "least_change_taken_as_resolved": "22%"}, "refractive index": {"bar": "missed, with an error in a change of 11%, against a bar of 3.5% and 22% for predicting no change", "least_change_taken_as_resolved": "13%"}, "mean bond length": {"bar": "missed, with an error in a change of 2.7% among films, against a bar of 2% and 22% for predicting no change", "least_change_taken_as_resolved": "4%"}, "mean coordination number": {"bar": "missed, with an error in a change of 13% (15% among films), against a bar of 10% and 69% for predicting no change", "least_change_taken_as_resolved": "17%"}}, "failed": {"Tauc gap, between like materials": "an error in a change of 29%, against a bar of 9% and 24% for predicting no change"}}, "atoms_in_the_cell": {"Ge": 37, "S": 50, "Se": 13}, "density_g_per_cm3": 3.216, "youngs_modulus_gpa": 19.648, "mean_coordination": 2.7, "mean_bond_length_angstrom": 2.272, "formation_energy_ev_per_atom": -0.25, "static_dielectric_constant": 7.874, "refractive_index": 2.289, "tauc_gap_ev": 1.922, "bulk_modulus_gpa": 13.864, "shear_modulus_gpa": 7.773, "electronic_dielectric_constant": 5.213, "hse06_gap_between_levels_at_gamma_ev": 2.042, "failures": [], "structure_from_the_learned_potential": {"cubic_cell_side_angstrom": 13.948, "positions_angstrom": {"Ge": [[8.1, 11.738, 10.94], [13.857, 0.14, 8.924], [2.954, 0.753, 7.332], [8.27, 6.372, 9.373], [6.098, 8.379, 4.158], [9.609, 7.88, 4.081], [1.664, 6.929, 10.881], [9.666, 8.97, 12.226], [2.537, 7.152, 7.347], [6.387, 1.263, 12.18], [12.195, 4.619, 0.918], [11.203, 1.953, 12.941], [1.957, 3.645, 5.685], [5.094, 6.925, 7.32], [11.818, 9.715, 5.869], [3.349, 6.786, 13.794], [7.176, 1.63, 3.189], [11.857, 1.131, 10.712], [10.437, 3.741, 8.974], [7.876, 11.396, 0.255], [0.151, 0.755, 5.318], [2.273, 1.167, 13.251], [5.824, 11.792, 11.774], [10.737, 6.255, 6.823], [13.446, 8.264, 3.432], [6.845, 12.135, 3.795], [5.593, 12.921, 8.669], [9.858, 1.877, 2.039], [5.127, 4.826, 4.576], [0.876, 6.8, 0.135], [10.223, 5.145, 12.122], [7.38, 11.156, 7.567], [4.329, 3.56, 13.033], [13.484, 8.603, 8.356], [1.093, 11.065, 0.623], [3.197, 9.811, 12.319], [0.518, 13.527, 2.095]], "S": [[8.901, 9.877, 10.165], [12.241, 10.544, 7.823], [7.796, 7.959, 2.793], [2.188, 3.455, 12.648], [11.274, 7.658, 2.683], [0.02, 2.933, 4.881], [8.276, 4.256, 8.769], [2.269, 0.029, 5.324], [12.465, 12.977, 10.299], [9.641, 9.673, 5.4], [11.6, 4.229, 7.15], [11.626, 4.919, 10.436], [9.201, 1.101, 4.031], [12.933, 13.748, 3.7], [8.582, 11.857, 2.34], [9.334, 3.167, 12.627], [12.967, 3.192, 13.369], [5.78, 12.166, 0.004], [12.532, 7.484, 6.189], [13.053, 10.419, 4.234], [5.169, 0.864, 7.483], [4.862, 13.586, 10.82], [7.837, 1.881, 1.083], [13.352, 12.489, 0.441], [9.275, 12.439, 12.721], [7.754, 9.292, 13.546], [6.498, 8.387, 6.342], [4.868, 10.001, 10.91], [2.402, 11.778, 12.898], [13.724, 2.115, 9.986], [5.611, 0.073, 3.424], [9.952, 7.523, 8.49], [2.278, 2.836, 7.747], [12.772, 0.135, 6.985], [0.019, 6.136, 12.142], [8.534, 6.583, 11.652], [11.023, 6.25, 13.848], [1.933, 11.79, 2.538], [10.213, 1.571, 9.258], [4.479, 6.88, 3.78], [4.705, 1.51, 13.919], [3.868, 8.903, 0.317], [0.13, 5.48, 1.766], [7.758, 12.603, 5.788], [5.484, 4.816, 6.771], [7.999, 13.103, 9.097], [3.7, 6.49, 11.62], [9.252, 5.995, 5.238], [11.025, 0.545, 0.713], [1.525, 5.897, 8.94]], "Se": [[3.595, 3.138, 4.049], [1.283, 9.237, 11.051], [6.064, 7.188, 9.473], [13.806, 8.967, 0.708], [5.773, 3.452, 11.205], [2.067, 13.188, 8.943], [5.108, 10.502, 3.59], [1.625, 9.273, 7.132], [1.505, 1.622, 1.649], [6.99, 4.043, 3.39], [4.79, 5.215, 0.797], [10.948, 3.85, 2.752], [1.627, 5.967, 5.498]]}}, "structure_relaxed_by_dft": {"cubic_cell_side_angstrom": 14.002, "positions_angstrom": {"Ge": [[8.119, 11.797, 10.973], [13.886, 0.227, 8.956], [2.956, 0.803, 7.386], [8.28, 6.412, 9.407], [6.189, 8.373, 4.145], [9.694, 7.88, 4.084], [1.698, 6.952, 10.904], [9.708, 9.01, 12.195], [2.569, 7.205, 7.356], [6.407, 1.286, 12.198], [12.21, 4.665, 0.907], [11.226, 1.991, 13.003], [1.954, 3.676, 5.703], [5.129, 6.978, 7.315], [11.883, 9.694, 5.896], [3.367, 6.807, 13.859], [7.205, 1.599, 3.198], [11.876, 1.156, 10.782], [10.436, 3.758, 9.04], [7.95, 11.477, 0.255], [0.153, 0.796, 5.336], [2.335, 1.123, 13.28], [5.856, 11.841, 11.854], [10.78, 6.261, 6.865], [13.568, 8.313, 3.411], [6.921, 12.132, 3.792], [5.55, 12.96, 8.716], [9.889, 1.892, 2.033], [5.128, 4.831, 4.592], [0.892, 6.791, 0.117], [10.245, 5.197, 12.177], [7.309, 11.176, 7.598], [4.343, 3.577, 13.086], [13.551, 8.648, 8.396], [1.074, 11.079, 0.649], [3.203, 9.855, 12.394], [0.502, 13.538, 2.126]], "S": [[8.909, 9.939, 10.146], [12.266, 10.556, 7.859], [7.889, 7.951, 2.772], [2.201, 3.422, 12.699], [11.373, 7.667, 2.7], [0.018, 2.974, 4.876], [8.273, 4.287, 8.826], [2.27, 0.063, 5.374], [12.514, 13.068, 10.331], [9.699, 9.662, 5.425], [11.614, 4.221, 7.21], [11.638, 4.955, 10.481], [9.251, 1.112, 4.035], [12.975, 13.815, 3.734], [8.673, 11.87, 2.353], [9.352, 3.228, 12.735], [12.993, 3.248, 13.403], [5.843, 12.251, 0.031], [12.604, 7.478, 6.262], [13.115, 10.446, 4.274], [5.166, 0.893, 7.549], [4.844, 13.614, 10.895], [7.862, 1.831, 1.074], [13.369, 12.497, 0.476], [9.333, 12.515, 12.738], [7.827, 9.38, 13.577], [6.632, 8.356, 6.331], [4.922, 10.011, 11.022], [2.378, 11.818, 12.971], [13.711, 2.195, 10.041], [5.663, 0.005, 3.429], [9.98, 7.543, 8.517], [2.237, 2.878, 7.782], [12.812, 0.201, 7.011], [0.04, 6.154, 12.157], [8.538, 6.628, 11.696], [11.069, 6.322, 13.883], [1.903, 11.781, 2.583], [10.195, 1.588, 9.352], [4.51, 6.914, 3.816], [4.756, 1.535, 13.979], [3.841, 8.937, 0.353], [0.114, 5.483, 1.758], [7.81, 12.574, 5.806], [5.463, 4.844, 6.798], [7.982, 13.135, 9.117], [3.724, 6.502, 11.676], [9.337, 5.987, 5.236], [11.084, 0.562, 0.714], [1.554, 5.937, 8.942]], "Se": [[3.583, 3.151, 4.067], [1.338, 9.269, 11.053], [6.089, 7.26, 9.48], [13.854, 8.98, 0.678], [5.778, 3.484, 11.246], [2.062, 13.372, 9.071], [5.189, 10.49, 3.588], [1.609, 9.304, 7.099], [1.544, 1.534, 1.631], [6.988, 4.01, 3.401], [4.822, 5.231, 0.794], [10.932, 3.903, 2.722], [1.661, 6.006, 5.51]]}}, "run_times": ["melt and quench on a learned NEP in LAMMPS, and an anneal on PET-MAD-S 1.6, 6 runs (100 atoms): 1,363 to 1,532 s each on 4 vCPUs (AMD EPYC).", "r²SCAN+rVV10 relaxation in VASP, 6 runs (100 atoms): 453 to 2,071 s each on 16 vCPUs (AMD EPYC).", "r²SCAN response to a field in VASP, 4 runs (100 atoms): 1,258 to 2,310 s each on 16 vCPUs (AMD EPYC, Intel Xeon).", "r²SCAN+rVV10 force constants in VASP, 4 runs (100 atoms): 515 to 964 s each on 16 vCPUs (AMD EPYC).", "r²SCAN+rVV10 elastic constants in VASP, 6 runs (100 atoms): 658 to 1,101 s each on 16 vCPUs (AMD EPYC, Intel Xeon).", "HSE06 levels in VASP, 4 runs (100 atoms): 191 to 275 s each on 16 vCPUs (AMD EPYC).", "r²SCAN optical spectrum in VASP, 4 runs (100 atoms): 461 to 947 s each on 16 vCPUs (AMD EPYC)."]}